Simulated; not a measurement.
{"formula": "LaAuOTe", "space_group": "P4/nmm", "property": "refractive index and optical absorption", "method": {"name": "r²SCAN by independent particles, moved to HSE06's gap, without excitons, local fields, phonons or spin–orbit coupling", "program": "dft", "known_error": "In our tests on 54 crystals with direct gaps over 1.2 eV, it missed the refractive index measured below the gap by 3% on average, while Abbe numbers were about a quarter too high, and absorption near the edge was often only half the measured."}, "notes": ["The onsets share the error of HSE06's gap. In our tests on 150 semiconductors to which it gave 1 to 4 eV, HSE06 missed the measured gap by 0.3 eV on average, and was up to about 1 eV too narrow in ionic ones.", "The remaining notes are on the crystal's structure and ground state.", "In our tests on compounds of Rh, Ir, Pd, Pt or Au with oxygen or a halogen, the gap in r²SCAN was typically 30 to 50% narrower than HSE06's, which may itself be too wide.", "With spin–orbit coupling a gap in r²SCAN is usually too narrow, so it needn't be nearer the real one than the gap without."], "caution": "Some of these results are doubtful; see the notes after them.", "structure": {"origin_choice": 2, "cell": {"a": 4.216, "c": 9.946}, "sites": [["La", "2c", 0.25, 0.25, 0.3818], ["Au", "2a", 0.75, 0.25, 0], ["O", "2b", 0.75, 0.25, 0.5], ["Te", "2c", 0.25, 0.25, 0.8004]], "relaxed_in": "r²SCAN", "starting_structure": "a calculated one from the Alexandria database"}, "values": {"refractive_index_at_long_wavelengths": 3.01, "electronic_permittivity": 9.06, "refractive_index_at_589_nm": 3.51, "refractive_index_at_589_nm_by_polarisation": {"across c": 3.47, "along c": 3.59}, "birefringence_at_long_wavelengths": 0.099, "birefringence_at_589_nm": 0.115, "abbe_number": null, "onset_of_direct_absorption_at_1_per_μm_eV": 1.71, "onset_above_band_gap_eV": 0.08, "onset_of_direct_absorption_at_10_per_μm_eV": 2.46, "direct_absorption_at_589_nm_per_μm": 3.0, "efficiency_of_an_ideal_solar_cell_0.5_μm_thick_by_direct_absorption_percent": 26.4}, "ground_state": {"method": "r²SCAN", "program": "dft", "energy_above_hull_meV_per_atom": 105, "magnetic_order": "none"}, "notes_on_the_results": {"notes": ["Every transition is moved up by 0.41 eV, which makes the least direct gap 1.63 eV, as in HSE06. That is also its band gap.", "The transition across r²SCAN's least direct gap, at Γ, is allowed: its Kane energy 2|p|²/m is 2.32 eV, as a mean over polarisations (3.5 across c and 0.00 along c). That is summed over the 2 transitions within about 0.03 eV of the lowest.", "Some polarisation reaches 1 per μm at 1.67 eV, and at 2.29 eV all of them do, a spread of 0.61 eV. By axis, it is first reached at 1.67 eV across c and 2.29 eV along c.", "Up to 9 eV, the mean ε₂, smoothed by 0.1 eV, has peaks of 4.6 at 2.6 eV, 17 at 3.9 eV, 8.6 at 5.8 eV and 8.2 at 7.2 eV.", "Light of 589 nm lies above the direct gap, so the index there is the real part of a complex one, which we haven't tested and which can change fast with the wavelength. The mean index rises by 0.3853 from 656 to 486 nm, for an Abbe number of 6.5, which doesn't count, since the crystal absorbs at or near those wavelengths.", "Sunlight (AM1.5G) offers 24.5 mA/cm² above the band gap of 1.63 eV, of which a film 500 nm thick on a mirror, with no reflection at its front, absorbs 21.5. With only the radiative loss of a perfect absorber with that gap, a film's efficiency would be 26.4%.", "If p, d or f levels of Au and Te form a band edge, spin–orbit coupling mixes them, which can shrink the spread between polarisations. r²SCAN misplaces the f levels of La, so the transitions from or to them are unreliable.", "Spin–orbit coupling, which is left out, narrows the least direct gap by 0.21 eV, and may move the onsets by as much. The absorption at 589 nm could then be much stronger."]}, "run_times": {"this_property": ["HSE06 single point with band energies (8 atoms, 147 k-points, bands at 8 k-points): 30 s on 16 vCPUs (Intel Xeon).", "r²SCAN single point with independent-particle optics (8 atoms, 100 k-points, 50-point k-mesh for the optics, 110 bands, k·p interpolation between the k-points): 50 s on 4 vCPUs (Intel Xeon).", "r²SCAN single point with independent-particle optics (8 atoms, 100 k-points, 1 k-point for the optics, 37 empty bands): 13 s on 4 vCPUs (Intel Xeon).", "Together these used 12 vCPU-minutes."]}}